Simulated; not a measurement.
{"formula": "Mg(SH)Cl", "space_group": "P6_3mc", "property": "relaxed structure and formation energy", "method": {"name": "r²SCAN+rVV10", "program": "dft", "known_error": "On layered crystals in our tests, it missed measured formation enthalpies by 0.08 eV per atom and volumes by 1.9% on average. Its competing phases and elements may have used any of our builds. Put on one zero, their energies agreed within 0.13 meV per atom in nine of ten, but about one magnetic run in fifty ended in another state."}, "notes": ["A learned potential took the relaxation's first steps, and DFT finished it. No distortion of lower symmetry was looked for, except any that an order of spins or orbitals brings, so the crystal may be unstable against one.", "The hull is built from a list of measured and predicted phases of these elements, in the same method. Most of those were relaxed by a learned potential and then loosely by DFT, which in a few left the potential's cell as it was.", "The formation energy leaves out zero-point energy, which matters with so much hydrogen.", "The formation energy is relative to hcp Mg, H₂ molecules, orthorhombic S₈ and Cl₂ molecules.", "The gap in r²SCAN+rVV10 is typically 20 to 30% too narrow, by our tests."], "values": {"formation_energy_eV_per_atom": -1.292, "energy_above_hull_meV_per_atom": 46, "cohesive_energy_eV_per_atom": 3.43, "band_gap_eV": 4.14, "gap_is_direct": true, "least_direct_gap_eV": 4.14, "density_g_per_cm3": 2.08, "volume_Å3_per_atom": 18.54, "magnetic_order": "none", "dimensions_of_bonding": 2, "is_polar": true, "nearest_neighbours_Å": {"H–S": 1.34, "Mg–S": 2.49, "Mg–Cl": 2.63}, "neighbours": {"Mg": "3 S at 2.49 Å and 3 Cl at 2.63 Å [MgS₃Cl₃ octahedron, angles 84 to 100°]", "H": "1 S at 1.34 Å, facing 3 Cl at 2.94 Å (S–H···Cl 131°)", "S": "1 H at 1.34 Å and 3 Mg at 2.49 Å", "Cl": "3 Mg at 2.63 Å"}, "shortest_distances_of_other_pairs_Å": {"Mg–Mg": 3.81}, "lowest_mixture_of_other_formulas": [{"formula": "MgCl2", "space_group": "R-3m", "share_of_atoms": 0.375, "formation_energy_eV_per_atom": -2.229, "structure_is_from": "the Materials Project"}, {"formula": "H2S", "space_group": "Pbcm", "share_of_atoms": 0.375, "formation_energy_eV_per_atom": -0.175, "structure_is_from": "the Materials Project"}, {"formula": "MgS", "space_group": "Fm-3m", "share_of_atoms": 0.25, "formation_energy_eV_per_atom": -1.699, "structure_is_from": "the Materials Project"}], "energy_above_that_mixture_meV_per_atom": 34}, "structure": {"cell": {"a": 3.81, "c": 11.8}, "sites": [["Mg", "2b", "1/3", "2/3", 0], ["H", "2a", 0, 0, 0.2132], ["S", "2a", 0, 0, 0.0996], ["Cl", "2b", "1/3", "2/3", 0.378]], "relaxed_in": "r²SCAN+rVV10", "before_relaxation": {"source": "a calculated one, made by putting other elements into a structure from the Materials Project or the Crystallography Open Database and relaxing it with the learned potential PET-OMat", "space_group": "P6_3mc", "cell": {"a": 3.857, "c": 12.705}, "sites": [["Mg", "2b", "1/3", "2/3", 0], ["H", "2a", 0, 0, 0.2004], ["S", "2a", 0, 0, 0.0942], ["Cl", "2b", "1/3", "2/3", 0.3887]]}}, "notes_on_the_results": {"notes": ["Through its 3 S and 3 Cl, Mg shares edges with 6 Mg.", "The strongest bonds, judged by their lengths, form layers, and the shortest contact between those is H–Cl at 2.94 Å. Between atoms other than H it is S–Cl at 3.95 Å.", "The crystal lies 46 meV per atom above another structure of this formula, one from our own calculations in space group Pmn2_1. That structure has a formation energy of −1.338 eV per atom and 17.2 Å³ per atom, and is listed with 8 atoms in its primitive cell. On its own mesh of k-points, that structure's gap is 4.5 eV in r²SCAN+rVV10.", "No moments survive from a start with parallel spins.", "The band gap is direct, at Γ."]}, "run_times": {"relaxation_and_ground_state": ["r²SCAN+rVV10 single point (8 atoms, 72 k-points, spin-polarised): 5 s on 4 vCPUs (AMD EPYC 9R45).", "r²SCAN+rVV10 relaxation, 2 runs (8 atoms): 10 s (72 k-points, 7 steps) and 10 s (400 k-points, 2 steps) on 4 vCPUs (Intel Xeon).", "r²SCAN+rVV10 single point with band energies, 2 runs (8 atoms, 72 k-points): 9 s (bands at 3 k-points) and 13 s (bands at 63 k-points) on 4 vCPUs (Intel Xeon).", "Together these used 3.1 vCPU-minutes."]}}